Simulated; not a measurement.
{"formula": "Rh3Pt", "space_group": "C2/m", "property": "relaxed structure and formation energy", "method": {"name": "r²SCAN", "program": "dft", "known_error": "On alloys and other crystals with few anions or none in our tests, it missed measured formation enthalpies by 0.05 eV per atom and volumes by 1.5% on average. Its competing phases and elements may have used any of our builds. Put on one zero, their energies agreed within 0.13 meV per atom in nine of ten, but about one magnetic run in fifty ended in another state."}, "notes": ["A learned potential took the relaxation's first steps, and DFT finished it. No distortion of lower symmetry was looked for, except any that an order of spins or orbitals brings, so the crystal may be unstable against one.", "The values with spin–orbit coupling rest on a further run, with no atom moved. All the others leave it out.", "The hull is built from a list of measured and predicted phases of these elements, in the same method. Most of those were relaxed by a learned potential and then loosely by DFT, which in a few left the potential's cell as it was.", "In our tests the cohesive energies of 22 transition metals missed by 0.4 eV per atom on average, and a compound carries its elements' errors in proportion.", "The states at the Fermi level are averaged over about 0.1 eV.", "A label such as Rh1 counts that element's sites, in the structure's order.", "The formation energy is relative to fcc Rh and fcc Pt."], "structure": {"cell": {"a": 8.996, "b": 2.711, "c": 4.7, "beta": 100.03}, "sites": [["Rh", "2a", 0, 0, 0], ["Rh", "4i", 0.2524, 0, 0.7546], ["Pt", "2d", 0, 0.5, 0.5]], "relaxed_in": "r²SCAN", "before_relaxation": {"source": "a calculated one from the Alexandria database", "space_group": "C2/m", "cell": {"a": 9.069, "b": 2.742, "c": 4.757, "beta": 100.04}, "sites": [["Rh", "2a", 0, 0, 0], ["Rh", "4i", 0.2523, 0, 0.7544], ["Pt", "2d", 0, 0.5, 0.5]]}}, "values": {"formation_energy_eV_per_atom": -0.015, "energy_above_hull_meV_per_atom": 8, "cohesive_energy_eV_per_atom": 5.52, "band_gap_eV": 0.0, "states_at_fermi_level_per_eV_per_atom": 1.4, "unenhanced_sommerfeld_coefficient_mJ_per_K2_per_mol_of_atoms": 3.29, "density_g_per_cm3": 14.82, "volume_Å3_per_atom": 14.11, "magnetic_order": "none", "formation_energy_with_spin_orbit_eV_per_atom": -0.02, "band_gap_with_spin_orbit_eV": 0.0, "states_at_fermi_level_with_spin_orbit_per_eV_per_atom": 1.38, "dimensions_of_bonding": 3, "is_polar": false, "nearest_neighbours_Å": {"Rh–Rh": 2.68, "Rh–Pt": 2.71}, "neighbours": {"Rh1": "8 Rh (4 at 2.69, 2 at 2.71 and 2 at 2.72 Å) and 4 Pt at 2.71 Å [cuboctahedron]", "Rh2": "9 Rh at 2.68 to 2.74 Å and 3 Pt (1 at 2.71 and 2 at 2.73 Å) [cuboctahedron]", "Pt": "10 Rh (6 at 2.71 and 4 at 2.73 Å) and 2 Pt at 2.71 Å [cuboctahedron]"}, "lowest_mixture_of_other_formulas": [{"formula": "Rh8Pt3", "space_group": "C2/m", "share_of_atoms": 0.786, "formation_energy_eV_per_atom": -0.024, "structure_is_by_analogy": true}, {"formula": "Rh5Pt", "space_group": "Cmmm", "share_of_atoms": 0.214, "formation_energy_eV_per_atom": -0.017, "structure_is_from": "Alexandria"}], "energy_above_that_mixture_meV_per_atom": 7}, "notes_on_the_results": {"notes": ["The crystal lies 8 meV per atom above another structure of this formula, one from the Materials Project in space group I4/mmm. That structure has a formation energy of −0.023 eV per atom and 14.1 Å³ per atom, and is listed with 4 atoms in its primitive cell. On its own mesh of k-points, that structure's gap is zero in r²SCAN.", "No lower state came from starting with parallel or opposed spins. The first, coarse run had moments, which died in the relaxation."]}, "run_times": {"relaxation_and_ground_state": ["The learned potential PET-MAD, first guess at the structure, which DFT may not use (4 atoms): 17 s on 4 vCPUs (AMD EPYC).", "r²SCAN single point, 17 runs: from 10 s (4 atoms, 160 k-points, spin-polarised) to 37 s (4 atoms, 648 k-points, spin-polarised, light settings) on 4 vCPUs (Intel Xeon), summing to 6.1 min.", "r²SCAN relaxation, 3 runs (4 atoms, 5 steps): from 12 s (756 k-points, spin-polarised) to 20 s (3,456 k-points) on 16 vCPUs (Intel Xeon), summing to 47 s.", "r²SCAN single point with band energies (4 atoms, 900 k-points, bands at 914 k-points): 5 s on 16 vCPUs (AMD EPYC).", "r²SCAN single point with density of states (4 atoms, 2,592 k-points): 15 s on 16 vCPUs (Intel Xeon).", "r²SCAN+SOC single point with density of states (4 atoms, 2,592 k-points): 44 s on 16 vCPUs (Intel Xeon).", "Together these used 55 vCPU-minutes."]}}